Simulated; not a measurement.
{"formula": "Na3NpZr2N6", "space_group": "C2/m", "property": "refractive index and optical absorption", "method": {"name": "r²SCAN by independent particles, moved to HSE06's gap, without excitons, local fields, phonons or spin–orbit coupling", "program": "dft", "known_error": "In our tests on 54 crystals with direct gaps over 1.2 eV, it missed the refractive index measured below the gap by 3% on average, while Abbe numbers were about a quarter too high, and absorption near the edge was often only half the measured."}, "notes": ["The onsets share the error of HSE06's gap. In our three tests on gaps that end in an empty f level, HSE06 without spin–orbit coupling lay 0 to 1.1 eV above the measured optical gap.", "The remaining notes are on the crystal's structure and ground state.", "With spin–orbit coupling a gap in r²SCAN is usually too narrow, so it needn't be nearer the real one than the gap without."], "caution": "Some of these results are doubtful; see the notes after them.", "structure": {"cell": {"a": 5.728, "b": 9.931, "c": 5.955, "beta": 108.73}, "sites": [["Na", "2a", 0, 0, 0], ["Na", "4g", 0, 0.3328, 0], ["Np", "2d", 0, 0.5, 0.5], ["Zr", "4h", 0, 0.1668, 0.5], ["N", "4i", 0.2449, 0, 0.6894], ["N", "8j", 0.2232, 0.3403, 0.6911]], "relaxed_in": "r²SCAN", "starting_structure": "a calculated one from the Alexandria database"}, "values": {"refractive_index_at_long_wavelengths": 2.66, "electronic_permittivity": 7.07, "refractive_index_at_589_nm": 3.07, "refractive_index_at_589_nm_by_polarisation": {"perpendicular to the ab plane": 2.58, "along a": 3.28, "along b": 3.31}, "birefringence_at_long_wavelengths": 0.595, "birefringence_at_589_nm": 0.728, "abbe_number": null, "onset_of_direct_absorption_at_1_per_μm_eV": 2.06, "onset_above_band_gap_eV": 0.1, "onset_of_direct_absorption_at_10_per_μm_eV": 2.57, "direct_absorption_at_589_nm_per_μm": 2.4, "efficiency_of_an_ideal_solar_cell_0.5_μm_thick_by_direct_absorption_percent": 18.0}, "ground_state": {"method": "r²SCAN", "program": "dft", "energy_above_hull_meV_per_atom": 28, "magnetic_order": "none"}, "notes_on_the_results": {"notes": ["Every transition is moved up by 1.15 eV, which makes the least direct gap 2.05 eV, as in HSE06. The band gap in HSE06 is 1.96 eV, and without phonons nothing is absorbed between the two.", "The transition across r²SCAN's least direct gap, at Γ, is forbidden or nearly so: its Kane energy 2|p|²/m is under 0.01 eV. No transition at that point up to 3.0 eV higher has a mean Kane energy of 1 eV.", "Some polarisation reaches 1 per μm at 2.05 eV, and at 2.14 eV all of them do, a spread of 0.08 eV. The first polarisation lies nearly perpendicular to the ab plane and the last at 4° from a, 82° apart.", "Up to 9 eV, the mean ε₂, smoothed by 0.1 eV, has 6 peaks, of which the lowest in energy and the most prominent are 0.62 at 2.2 eV, 5.8 at 2.8 eV, 6.1 at 4.1 eV and 9.9 at 5.0 eV.", "Light of 589 nm lies above the direct gap, so the index there is the real part of a complex one, which we haven't tested and which can change fast with the wavelength. The mean index rises by 0.7150 from 656 to 486 nm, for an Abbe number of 2.9, which doesn't count, since the crystal absorbs at or near those wavelengths.", "Sunlight (AM1.5G) offers 15.5 mA/cm² above the band gap of 1.96 eV, of which a film 500 nm thick on a mirror, with no reflection at its front, absorbs 11.8 by direct transitions. With only the radiative loss of a perfect absorber with that gap, a film's efficiency would be 18.0%. That is as uncertain as the absorption near the edge.", "The shift exceeds the gap that it corrects, so the strength of the absorption near the edge is uncertain. With an empty 5f shell, the real absorption can begin far under HSE06's gap. UO₃'s begins about 1 eV under it (Wei et al., Chem. Sci. 16, 6744, 2025), and uranyl salts absorb from 2.5 eV (Skrodzki et al., Sci. Rep. 8, 11629, 2018), though our HSE06 gives UO₂F₂ a gap of 5.0 eV. If p, d or f levels of Np form a band edge, spin–orbit coupling mixes them, which can brighten a weak or forbidden transition, though not one that parity forbids, and can shrink the spread between polarisations. r²SCAN misplaces the f levels of Np, so the transitions from or to them are unreliable.", "The remaining notes are on the crystal's structure and ground state.", "At its size, the gap in r²SCAN is typically 20 to 40% too narrow, by our tests, and can be under half the real one."]}, "run_times": {"this_property": ["HSE06 single point with band energies (12 atoms, 100 k-points, bands at 6 k-points): 79 s on 16 vCPUs (Intel Xeon).", "r²SCAN single point with independent-particle optics, 2 runs (12 atoms, 200 k-points): 44 s (1 k-point for the optics, 38 empty bands) and 18 min (58 empty bands, k·p interpolation between the k-points) on 4 vCPUs (Intel Xeon).", "Together these used 95 vCPU-minutes."]}}